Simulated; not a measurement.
{"material": "P6₃/mmc NiSb(10-11) on R-3m Bi₄Se₃(0001)", "family": "joints between two conductors", "design": {"substrate": "Bi4Se3", "film": "NiSb", "fit": 1}, "method": "One abrupt interface between two stoichiometric slabs in vacuum, at 0 K, with the film strained to the substrate. Indices are on the axes of each space group's standard setting. Each crystal was relaxed beforehand in r²SCAN+rVV10 in VASP. The learned potential PET-MAD ranked its faces and endings, and with D3 chose the arrangement, and but for magnetic metals and some other magnets set the film's thinning and inner displacements and each slab's far face, which DFT holds as they are. r²SCAN+rVV10 in our DFT code (PAW, 480 eV, dipole correction) relaxed up to 6 Å on each side of the interface, and the same atoms of each slab alone, for up to three pairs of endings. The values are those of the pair with the highest work of separation less the cost of its two cuts, which is the potential's less what the bare slabs gain in DFT.", "check_against_measurements": {"summary": "The works were compared with published values for 30 pairs. The 6 pairs of solid elements, whose values rest on estimated surface energies, were 0.27 J/m² off (root mean square), but the 24 of a metal on a carbide, nitride or boride, mostly measured as liquid drops and then raised by 28% (the median by which the solid metals' calculated surface energies exceed their liquids' measured surface tensions), were 1.3 J/m² too high on average, and their differences hardly beat predicting none (1.15 against 1.26 J/m²). The work functions of 41 faces, nearly all of elements, were 0.31 eV off, and 0.11 eV too low on average. Works between other compounds, and the distance, are unchecked. About a fifth of the library was added after this comparison: most of its magnets, ordered alloys and semimetals, every crystal of over 24 atoms, and those with Pr, Nd or a noble gas.", "properties": {"work of separation": {"bar": "missed, with an error in a change of 1.18 J/m², against a bar of 0.45 and 1.44 for predicting no change", "least_change_taken_as_resolved": "1.45 J/m²"}, "contact potential": {"bar": "missed, with an error in a change of 0.41 eV, against a bar of 0.30 and 0.82 for predicting no change", "least_change_taken_as_resolved": "0.45 eV"}}}, "warnings": ["Nothing tests how far the two crystals would react in time, or whether this interface could be grown. Other faces, endings or oxygen contents can give very different values."], "caution": "Some of these results are doubtful; see the notes after them.", "substrate": {"formula": "Bi4Se3", "space_group": "R-3m", "lattice_lengths_A": [4.275, 4.275, 40.73], "face": "(0001)", "cells_in_the_ending": 1, "outer_planes_before_relaxing": "Se, Bi at 1.5 Å", "on_the_relaxed_bare_face": "each element's outermost atom lies at a depth of 0.0 Å for Se and 1.5 Å for Bi", "bare_work_function_eV": 5.0}, "film": {"formula": "NiSb", "space_group": "P6_3/mmc", "lattice_lengths_A": [3.915, 3.915, 5.102], "face": "(10-11)", "cells_in_the_ending": 1, "outer_planes_before_relaxing": "Ni, NiSb at 1.3 Å, Sb at 1.6 Å, Ni at 2.8 Å", "on_the_relaxed_bare_face": "each element's outermost atom lies at a depth of 0.0 Å for Ni and 0.7 Å for Sb", "note": "The lattice lengths are the unstrained crystal's, and the bare levels the strained film's.", "bare_work_function_eV": 4.45}, "fit": "4 cells of NiSb(10-11) on 6 of Bi₄Se₃(0001), with [01-1-1] along [1-210], in 95.0 Å² and 122 atoms; the film is strained by +1.1% and −2.1% in the plane and +0.7% along its normal", "values": {"work_of_separation_J_per_m2": 1.19, "shortest_distance_across_A": 2.31, "contact_potential_eV": -0.55}, "standard_errors": {"work_of_separation_J_per_m2": 0.01, "contact_potential_eV": 0.28, "shortest_distance_across_A": 0.15}, "definitions": {"work_of_separation_J_per_m2": "The energy to part the interface into two relaxed slabs, with the film still strained.", "shortest_distance_across_A": "The shortest distance between an atom of the substrate and one of the film.", "contact_potential_eV": "The film's work function less the substrate's, on the bare faces that join.", "standard_errors": "Rough allowances for tied endings, a field in a slab, charge in r²SCAN's bands or a semimetal's gap on the k-mesh. They aren't statistical, and leave out the method's own error."}, "search": ["the learned potential PET-MAD, with D3's dispersion, relaxed 64 placings of 4 pairs of endings, and has a work of separation of 1.30 J/m² for this one", "Bi₄Se₃ ends, before relaxing and in one cell of its face, in Se, Bi at 1.5 Å", "NiSb ends, before relaxing and in one cell of its face, in Ni, NiSb at 1.3 Å, Sb at 1.6 Å, Ni at 2.8 Å"], "other_endings": ["in the same DFT with Bi₄Se₃ ending in Bi, Bi at 1.7 Å, which ranks 0.02 J/m² behind: contact potential +0.01 eV and work of separation 1.16 J/m², with a bare work function of 4.44 eV for Bi₄Se₃ and Ni–Bi nearest across (its joined cell's furthest atom, of Bi, moved 2.37 Å; less sure, for a rearranged joined cell)", "in the same DFT with Bi₄Se₃ ending in Bi, Bi at 1.7 Å and NiSb ending in NiSb, Sb at 0.5 Å, Ni at 1.6 Å, NiSb at 2.9 Å, which ranks 0.55 J/m² behind: contact potential +0.27 eV and work of separation 0.62 J/m², with a bare work function of 4.44 eV for Bi₄Se₃, a bare work function of 4.71 eV for NiSb and Ni–Bi nearest across (its joined cell's furthest atom, of Bi, moved 0.29 Å)", "another pair of endings ties with the first, in this ranking or in the potential's alone, so its values could have come first"], "bonding": "shortest distance across 2.31 Å (Ni–Se, the film's atom first); contacts within 1.17 times their covalent radii and 0.7 Å of both atoms' shortest: Ni–Se 11.6 per nm² at 2.31–2.69 Å, Ni–Bi 4.2 per nm² at 2.61–2.64 Å", "structure": {"cell_A": [[-8.55, 0.0, 0.0], [2.137, -11.106, 0.0], [0.0, 0.0, 40.32]], "symbols": "Bi Bi Se Bi Se Bi Se Bi Bi Se Bi Se Bi Se Bi Bi Se Bi Se Bi Se Bi Bi Se Bi Se Bi Se Bi Bi Se Bi Se Bi Se Bi Bi Se Bi Se Bi Se Sb Ni Sb Ni Sb Ni Sb Ni Sb Ni Sb Ni Sb Ni Sb Ni Sb Ni Sb Ni Sb Ni Sb Ni Sb Ni Sb Ni Sb Ni Sb Ni Sb Ni Sb Ni Sb Ni Sb Ni Sb Ni Sb Ni Sb Ni Sb Ni Sb Ni Sb Ni Sb Ni Sb Ni Sb Ni Sb Ni Sb Ni Sb Ni Sb Ni Sb Ni Sb Ni Sb Ni Sb Ni Sb Ni Sb Ni Sb Ni", "substrate_atoms": 42, "positions_from_the_learned_potential_A": [[-2.14, -6.17, 7.46], [-6.41, -3.7, 9.2], [-4.27, -4.93, 11.8], [-2.14, -6.17, 13.3], [-4.31, -7.36, 15.12], [-4.38, -5.04, 16.92], [-3.34, -6.97, 18.85], [-4.27, -2.47, 7.46], [-6.41, -11.11, 9.2], [-6.41, -1.23, 11.8], [-4.27, -2.47, 13.3], [-6.35, -3.75, 15.06], [-6.56, -1.47, 16.89], [-3.93, -2.26, 18.44], [-6.41, -6.17, 7.46], [-2.14, -3.7, 9.2], [0.0, -4.93, 11.8], [-6.41, -6.17, 13.3], [-0.05, -7.43, 15.06], [-1.13, -5.11, 18.19], [-6.41, -4.49, 18.78], [0.0, -2.47, 7.46], [-2.14, -11.11, 9.2], [-2.14, -1.23, 11.8], [0.0, -2.47, 13.3], [-2.14, -3.55, 15.14], [-2.11, -1.04, 16.8], [-0.27, -1.91, 18.7], [0.0, -9.87, 7.46], [-4.27, -7.4, 9.2], [-2.14, -8.64, 11.8], [0.0, -9.87, 13.3], [-4.39, -0.03, 15.1], [-2.24, -8.7, 16.85], [-0.34, -9.82, 18.66], [-4.27, -9.87, 7.46], [0.0, -7.4, 9.2], [-6.41, -8.64, 11.8], [-4.27, -9.87, 13.3], [-8.36, -0.03, 15.14], [-6.91, -7.83, 18.17], [-3.98, -10.29, 18.44], [0.23, -6.43, 32.86], [-3.12, -9.45, 32.37], [-0.61, -9.72, 32.37], [1.15, -8.19, 31.16], [-3.0, -9.4, 29.93], [-0.43, -9.64, 29.74], [-0.5, -7.08, 29.52], [-2.0, -11.09, 28.3], [-0.28, -9.53, 27.15], [-0.37, -6.98, 26.9], [-3.66, -9.99, 26.65], [-1.94, -8.43, 25.48], [-0.21, -6.87, 24.34], [-3.48, -9.88, 24.08], [-0.92, -10.11, 23.78], [0.8, -8.57, 22.71], [-3.33, -9.78, 21.52], [-0.73, -9.96, 21.07], [-0.82, -7.43, 21.11], [-4.62, -0.42, 19.87], [-2.44, -3.65, 32.86], [-5.79, -6.67, 32.37], [-3.28, -6.94, 32.37], [-1.52, -5.42, 31.16], [-5.67, -6.63, 29.93], [-3.1, -6.86, 29.74], [-3.17, -4.31, 29.52], [-4.67, -8.31, 28.3], [-2.95, -6.75, 27.15], [-3.04, -4.21, 26.9], [-6.33, -7.21, 26.65], [-4.61, -5.65, 25.48], [-2.9, -4.08, 24.34], [-6.17, -7.1, 24.07], [-3.61, -7.34, 23.82], [-1.89, -5.78, 22.74], [-6.06, -7.03, 21.45], [-3.42, -7.2, 21.22], [-3.52, -4.64, 21.13], [-5.06, -8.7, 19.84], [-5.11, -0.88, 32.86], [0.09, -3.9, 32.37], [-5.95, -4.17, 32.37], [-4.19, -2.64, 31.16], [0.2, -3.85, 29.93], [-5.77, -4.09, 29.74], [-5.84, -1.53, 29.52], [-7.34, -5.54, 28.3], [-5.62, -3.98, 27.15], [-5.71, -1.43, 26.9], [-0.45, -4.44, 26.65], [-7.28, -2.87, 25.48], [-5.57, -1.31, 24.34], [-0.31, -4.31, 24.07], [-6.29, -4.57, 23.79], [-4.59, -2.99, 22.72], [-0.22, -4.22, 21.47], [-6.1, -4.45, 21.14], [-6.23, -1.9, 21.1], [0.72, -6.0, 19.8], [-5.65, -9.21, 32.86], [-2.58, -1.12, 32.37], [-0.08, -1.39, 32.37], [-4.73, -10.97, 31.16], [-2.47, -1.07, 29.93], [0.1, -1.31, 29.74], [-6.38, -9.86, 29.52], [-1.46, -2.76, 28.3], [-8.3, -1.2, 27.15], [-6.24, -9.76, 26.9], [-3.12, -1.66, 26.65], [-1.41, -0.1, 25.48], [-6.08, -9.65, 24.34], [-2.97, -1.52, 24.06], [-0.41, -1.78, 23.78], [-7.23, -0.22, 22.71], [-2.87, -1.41, 21.48], [-0.26, -1.64, 21.12], [1.86, -10.2, 21.06], [-1.97, -3.23, 19.81]], "relaxed_positions_A": [[-2.14, -6.17, 7.46], [-6.41, -3.7, 9.2], [-4.27, -4.93, 11.8], [-2.14, -6.17, 13.3], [-4.34, -7.33, 15.15], [-4.34, -4.93, 16.83], [-3.33, -6.93, 18.82], [-4.27, -2.47, 7.46], [-6.41, -11.11, 9.2], [-6.41, -1.23, 11.8], [-4.27, -2.47, 13.3], [-6.38, -3.79, 15.09], [-6.55, -1.45, 16.89], [-3.87, -2.29, 18.48], [-6.41, -6.17, 7.46], [-2.14, -3.7, 9.2], [0.0, -4.93, 11.8], [-6.41, -6.17, 13.3], [-0.07, -7.44, 15.1], [-1.04, -5.07, 18.26], [-6.39, -4.48, 18.82], [0.0, -2.47, 7.46], [-2.14, -11.11, 9.2], [-2.14, -1.23, 11.8], [0.0, -2.47, 13.3], [-2.15, -3.57, 15.18], [-2.09, -1.02, 16.81], [-0.26, -1.89, 18.74], [0.0, -9.87, 7.46], [-4.27, -7.4, 9.2], [-2.14, -8.64, 11.8], [0.0, -9.87, 13.3], [-4.4, -0.04, 15.14], [-2.22, -8.68, 16.82], [-0.33, -9.79, 18.66], [-4.27, -9.87, 7.46], [0.0, -7.4, 9.2], [-6.41, -8.64, 11.8], [-4.27, -9.87, 13.3], [-8.34, -0.02, 15.18], [-6.84, -7.85, 18.21], [-3.92, -10.3, 18.47], [0.24, -6.45, 32.92], [-3.11, -9.47, 32.43], [-0.6, -9.74, 32.43], [1.16, -8.21, 31.21], [-2.99, -9.42, 29.99], [-0.42, -9.66, 29.8], [-0.49, -7.1, 29.58], [-1.98, -11.11, 28.35], [-0.27, -9.55, 27.21], [-0.35, -7.0, 26.96], [-3.64, -10.01, 26.71], [-1.93, -8.45, 25.54], [-0.19, -6.89, 24.37], [-3.47, -9.9, 24.12], [-0.91, -10.12, 23.83], [0.81, -8.59, 22.74], [-3.3, -9.78, 21.55], [-0.71, -9.98, 21.09], [-0.81, -7.44, 21.12], [-4.6, -0.44, 19.91], [-2.43, -3.67, 32.92], [-5.78, -6.7, 32.43], [-3.27, -6.97, 32.43], [-1.51, -5.44, 31.21], [-5.66, -6.65, 29.99], [-3.09, -6.89, 29.8], [-3.16, -4.33, 29.58], [-4.66, -8.33, 28.35], [-2.94, -6.77, 27.21], [-3.03, -4.23, 26.96], [-6.32, -7.23, 26.71], [-4.6, -5.67, 25.54], [-2.89, -4.1, 24.37], [-6.16, -7.12, 24.12], [-3.6, -7.35, 23.86], [-1.88, -5.81, 22.77], [-6.03, -7.07, 21.49], [-3.39, -7.21, 21.21], [-3.52, -4.66, 21.13], [-5.01, -8.73, 19.89], [-5.1, -0.9, 32.92], [0.1, -3.92, 32.43], [-5.94, -4.19, 32.43], [-4.18, -2.66, 31.21], [0.22, -3.87, 29.99], [-5.76, -4.11, 29.8], [-5.83, -1.55, 29.58], [-7.33, -5.56, 28.35], [-5.61, -4.0, 27.21], [-5.7, -1.45, 26.96], [-0.44, -4.46, 26.71], [-7.27, -2.9, 25.54], [-5.57, -1.34, 24.36], [-0.3, -4.32, 24.12], [-6.28, -4.58, 23.84], [-4.57, -3.01, 22.74], [-0.22, -4.25, 21.5], [-6.09, -4.48, 21.21], [-6.24, -1.93, 21.1], [0.79, -6.02, 19.86], [-5.63, -9.23, 32.92], [-2.57, -1.14, 32.43], [-0.06, -1.41, 32.43], [-4.72, -10.99, 31.21], [-2.46, -1.09, 29.99], [0.12, -1.33, 29.8], [-6.37, -9.88, 29.58], [-1.45, -2.78, 28.35], [-8.28, -1.22, 27.21], [-6.23, -9.78, 26.96], [-3.11, -1.68, 26.71], [-1.4, -0.12, 25.54], [-6.08, -9.67, 24.37], [-2.97, -1.54, 24.11], [-0.39, -1.79, 23.84], [-7.22, -0.23, 22.73], [-2.86, -1.42, 21.53], [-0.27, -1.67, 21.21], [1.87, -10.21, 21.06], [-1.94, -3.21, 19.86]], "largest_force_eV_per_A": 0.016}, "notes_on_the_results": {"warnings": ["Bi₄Se₃ has few states at its Fermi level, which its faces, strain or doping can therefore move, and it's calculated without spin–orbit coupling.", "The joined cell has rearranged, moving an atom of Se in Bi₄Se₃ by 1.7 Å, and another search could end elsewhere."]}, "run_times": ["structure search with the learned potential PET-MAD and D3 (122 atoms): 371 s on 16 vCPUs (AMD EPYC).", "r²SCAN+rVV10 relaxation of a slab in our DFT code, 7 runs (42 to 122 atoms): 51 to 695 s each on 16 vCPUs (Intel Xeon).", "r²SCAN+rVV10 single point of a slab in our DFT code, 3 runs (122 atoms): 570 to 1,027 s each on 60 vCPUs (Intel Xeon).", "r²SCAN+rVV10 single point of a slab in our DFT code, 4 runs (42 to 80 atoms): 67 to 635 s each on 16 vCPUs (Intel Xeon)."]}